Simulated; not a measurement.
{"material": "VSi₂ on ZnO(0001)", "family": "contacts to zinc oxide and gallium oxide", "design": {"semiconductor": "ZnO", "face": "(0001)", "contact": "VSi2"}, "name": "VSi₂ on ZnO(0001)", "semiconductor": "ZnO", "semiconductor_face": "(0001)", "contact": "VSi2", "contact_structure": "CrSi₂ type", "contact_space_group": "P6_222", "spin": "none, so any magnetic order is left out", "terminating_element": null, "segregated_element": null, "method": "Periodic cells of alternating semiconductor and contact, each with two interfaces and its own orientation of the contact, which takes the strain. The learned potential PET-MAD chose each cell's endings and arrangement. Our DFT code then relaxed all but the semiconductor's middle in r²SCAN (PAW, 480 eV). A barrier joins r²SCAN's Fermi level to the bulk's HSE06 band edges through the electrostatic potential in that middle, with spin–orbit coupling in the valence edge. It is the named face's, and the interface energy is the mean of that face's and the opposite one's. The interface energy is against the bulk semiconductor and the strained contact, whose strain energy is the learned potential's, at the chemical potentials given, which are in the middle of any range that is left free, and against the pure element for any added atoms. That with no reservoir has each cell at the potentials that favour it least, of those that the two crystals allow. A relaxation has settled once its forces are under 0.12 eV/Å and the next step promises under 0.03 eV, or once they are under 0.35 eV/Å and two steps have gained under 0.03 eV.", "check_against_measurements": {"summary": "This method failed its comparison with measurements on such contacts. Against published electron barriers of 28 contacts on ZnO and β-Ga₂O₃, it was 0.57 eV off (root mean square), and 0.28 eV too low on average. The difference between two contacts was 0.75 eV off, which is worse than the 0.25 eV of predicting none, as it makes barriers vary with the metal far more than measured ones do. Compounds and interface energies are unchecked. That comparison came before the search was made to favour stoichiometric faces, and a rerun of most of its cases was still worse than predicting none. The calculated gaps of ZnO and β-Ga₂O₃ are only 2.50 and 4.19 eV, against a measured 3.35 (as quoted in Allen's thesis, University of Canterbury, 2008) and 4.88 (as quoted by Mock et al., Physical Review B 96, 245205, 2017), so hole barriers are probably too low. So these values are this method's, and aren't known to be a real contact's.", "properties": {}}, "notes": ["on this polar face the barrier is rough, as the potential's slope in the semiconductor's middle is followed in a straight line to the face", "every interface is clean and at 0 K; the search lets the outer 3 to 4 Å of each crystal mix, which for a reactive metal can take up most or all of the contact, as that may be only 11 Å thick", "the search is short and can miss the lowest arrangement, and the barriers have no image lowering or band bending", "the k-mesh is shifted to leave out the zone's centre, so states at a band's very edge aren't sampled; a negative barrier means that the Fermi level lies in the band, and its size is rough", "VASP supplied the band edges' small steps from the k-mesh to the true extrema, and the spin–orbit shift", "in choosing the cells, any more or less O than a stoichiometric face has was priced at whichever end of the semiconductor's range of chemical potentials favours it least", "the search could add or remove outer atoms, so the element that meets the contact needn't be the one that usually ends this face"], "caution": "Some of these results are doubtful; see the notes after them.", "electron_barrier_eV": -0.72, "hole_barrier_eV": 3.22, "hse06_band_gap_eV": 2.5, "interface_energy_J_per_m2": 0.15, "interface_energy_with_no_reservoir_J_per_m2": 1.86, "values_are": "means over the cells", "cells_without_a_result": 0, "barrier_standard_error_eV": 0.19, "barrier_standard_error_is": "from the 0.27 eV by which such a contact's cells usually scatter", "chemical_potentials_against_the_elements_eV": {"Zn": -1.64, "O": -1.64, "V": -0.7, "Si": -0.35}, "cells": [{"contact_face": "(0001)", "contact_strains_percent": [-5.4, -5.4], "area_angstrom2": 63.6, "formula": "O64Si61V30Zn57", "electron_barrier_eV": -0.79, "hole_barrier_eV": 3.29, "interface_energy_J_per_m2": 0.37, "rough_electron_barrier_at_the_opposite_face_eV": -0.15, "depth_of_the_deepest_atom_whose_bonding_differs_from_the_bulks_angstrom": 5.5, "k_mesh": [4, 4, 1], "largest_force_eV_per_angstrom": 0.079, "relaxation_settled": true, "thickest_mixed_layer_angstrom": 0.0, "contact_atoms": 91, "contact_atoms_over_3.6_angstrom_from_the_semiconductors": 60, "structure_from_the_learned_potential": {"lattice_angstrom": [[-1.619, 8.415, 0.0], [-6.478, -5.61, 0.0], [-1.679, -3.112, 39.545]], "species": ["Si", "Si", "V", "V", "V", "V", "Si", "Si", "Si", "Si", "Si", "Si", "V", "Si", "Si", "Si", "Si", "Si", "Si", "Si", "V", "V", "V", "Si", "Si", "O", "O", "O", "O", "Zn", "O", "O", "O", "Zn", "Zn", "Zn", "Zn", "Zn", "Zn", "O", "O", "O", "O", "O", "O", "O", "Zn", "Zn", "Zn", "Zn", "Zn", "Zn", "Zn", "O", "O", "O", "O", "O", "O", "O", "Zn", "Zn", "Zn", "Zn", "Zn", "Zn", "Zn", "O", "O", "O", "O", "O", "O", "O", "Zn", "Zn", "Zn", "Zn", "Zn", "Zn", "Zn", "O", "O", "O", "O", "O", "O", "O", "Zn", "Zn", "Zn", "Zn", "Zn", "Zn", "Zn", "O", "O", "O", "O", "O", "O", "O", "Zn", "Zn", "Zn", "Zn", "Zn", "Zn", "Zn", "O", "O", "O", "O", "O", "O", "O", "Zn", "Zn", "Zn", "Zn", "Zn", "Zn", "Zn", "Zn", "O", "Zn", "Zn", "O", "O", "O", "O", "O", "Zn", "Zn", "Zn", "Zn", "O", "O", "O", "O", "O", "O", "O", "O", "O", "Si", "Zn", "Si", "Si", "Si", "V", "V", "Si", "Si", "V", "Si", "Si", "Si", "Si", "V", "V", "Si", "V", "Si", "Si", "Si", "Si", "Si", "V", "V", "V", "V", "Si", "Si", "Si", "Si", "Si", "Si", "Si", "Si", "Si", "Si", "Si", "Si", "V", "V", "V", "V", "Si", "Si", "Si", "Si", "V", "V", "V", "V", "Si", "Si", "Si", "Si", "Si", "Si", "Si", "Si", "V", "V", "V", "V", "Si", "Si", "Si", "Si"], "cartesian_positions_angstrom": [[-0.354, 1.2, -15.512], [-2.856, 0.674, -15.509], [-6.045, 4.441, -15.485], [-1.997, 3.047, -15.464], [-2.814, 7.247, -15.452], [-5.254, 0.235, -15.445], [-3.599, 4.891, -15.439], [-3.638, -1.62, -15.404], [-4.435, 2.597, -15.409], [-6.038, -2.105, -15.396], [-6.842, 2.071, -15.387], [-1.167, 5.4, -15.329], [-1.6, 0.94, -13.528], [-4.85, 4.678, -13.394], [-5.691, -4.239, -13.343], [-4.06, 0.454, -13.293], [-2.425, -1.342, -13.282], [-0.795, 3.334, -13.281], [-3.182, 2.795, -13.282], [-1.58, 7.471, -13.26], [-4.828, -1.928, -13.169], [-2.485, 5.174, -13.162], [-5.61, 2.376, -13.167], [-6.46, 0.012, -12.64], [-1.607, 0.932, -11.188], [-5.107, 2.752, -10.952], [-4.769, -2.549, -10.956], [-3.075, 5.398, -10.946], [-6.493, 0.004, -10.846], [-4.866, 4.67, -10.428], [-2.91, 0.171, -10.378], [-0.297, 0.196, -10.366], [-1.625, 2.436, -10.36], [-4.702, -0.749, -10.211], [-1.552, 4.443, -10.199], [-6.701, 1.921, -10.197], [-3.205, 7.023, -9.917], [-3.638, 2.067, -9.911], [-6.094, -3.484, -9.911], [-4.858, 4.676, -8.349], [-4.834, -0.885, -8.243], [-6.525, 1.868, -8.233], [-1.589, 4.632, -8.232], [-1.625, -1.036, -8.035], [-3.32, 1.93, -8.028], [-6.38, -3.695, -8.028], [-6.475, -0.0, -7.555], [-3.225, 0.018, -7.504], [-0.021, 0.002, -7.503], [-1.606, 2.784, -7.501], [-3.233, 5.47, -7.488], [-4.737, -2.726, -7.488], [-4.98, 2.872, -7.486], [-4.831, -2.781, -5.545], [-6.478, 0.002, -5.589], [-3.236, 0.006, -5.541], [-4.889, 2.82, -5.543], [-0.006, 0.001, -5.54], [-1.616, 2.802, -5.538], [-3.234, 5.579, -5.545], [-6.462, -3.735, -4.905], [-1.6, 4.667, -4.892], [-4.86, -0.911, -4.892], [-6.496, 1.859, -4.892], [-1.624, -0.949, -4.904], [-3.25, 1.881, -4.905], [-4.859, 4.676, -4.874], [-6.478, -3.74, -2.929], [-1.619, 4.675, -2.929], [-4.858, -0.935, -2.929], [-6.478, 1.87, -2.929], [-1.619, -0.935, -2.929], [-3.239, 1.87, -2.929], [-4.858, 4.675, -2.929], [-4.858, -2.805, -2.296], [-6.478, 0.0, -2.296], [-3.239, 0.0, -2.296], [-4.858, 2.805, -2.296], [0.0, 0.0, -2.296], [-1.619, 2.805, -2.296], [-3.239, 5.61, -2.296], [-4.858, -2.805, -0.316], [-6.478, 0.0, -0.316], [-3.239, 0.0, -0.316], [-4.858, 2.805, -0.316], [0.0, 0.0, -0.316], [-1.619, 2.805, -0.316], [-3.239, 5.61, -0.316], [-6.478, -3.74, 0.316], [-1.619, 4.675, 0.316], [-4.858, -0.935, 0.316], [-6.478, 1.87, 0.316], [-1.619, -0.935, 0.316], [-3.239, 1.87, 0.316], [-4.858, 4.675, 0.316], [-6.478, -3.74, 2.296], [-1.619, 4.675, 2.296], [-4.858, -0.935, 2.296], [-6.478, 1.87, 2.296], [-1.619, -0.935, 2.296], [-3.239, 1.87, 2.296], [-4.858, 4.675, 2.296], [-4.858, -2.805, 2.929], [-6.478, 0.0, 2.929], [-3.239, 0.0, 2.929], [-4.858, 2.805, 2.929], [0.0, 0.0, 2.929], [-1.619, 2.805, 2.929], [-3.239, 5.61, 2.929], [-4.842, -2.795, 4.95], [-6.49, -0.027, 4.94], [-3.232, 0.011, 4.928], [-4.845, 2.818, 4.941], [-0.01, -0.004, 4.936], [-1.625, 2.794, 4.937], [-3.255, 5.607, 4.938], [-6.469, -3.734, 5.234], [-1.652, 4.662, 5.535], [-4.838, -0.915, 5.545], [-6.466, 1.857, 5.473], [-1.638, -0.947, 5.542], [-3.243, 1.862, 5.569], [-4.852, 4.674, 5.59], [-4.89, 2.778, 8.052], [-6.518, 1.883, 7.454], [-3.234, 5.629, 8.149], [-6.536, -0.033, 7.939], [-4.836, -0.88, 7.535], [-1.686, 4.588, 7.53], [-1.586, -0.93, 7.528], [-3.212, 1.882, 7.559], [-4.89, 4.691, 7.601], [-3.194, 0.011, 8.226], [-8.106, 2.828, 8.18], [-1.695, 2.79, 8.384], [-4.784, -2.674, 8.37], [-6.441, -3.662, 8.803], [-7.711, 2.222, 10.017], [-4.957, 1.602, 9.963], [-6.962, -0.261, 9.995], [-3.977, -1.894, 10.029], [-2.328, 0.356, 10.04], [-2.487, 3.28, 10.279], [-4.954, 4.026, 10.478], [-3.029, 5.777, 10.377], [-6.52, 1.269, 10.606], [-6.383, -4.066, 10.844], [-4.022, 2.721, 11.016], [-1.766, 4.683, 11.0], [-4.661, 5.576, 11.034], [-3.562, -0.341, 11.263], [-1.329, -0.663, 11.341], [-6.481, 1.561, 12.869], [-5.692, -2.643, 13.19], [-6.511, -4.974, 13.326], [-4.966, -0.29, 13.346], [-2.437, 0.2, 13.354], [-1.641, 2.5, 13.364], [-3.292, 4.343, 13.34], [-3.231, -2.151, 13.32], [-7.364, -0.823, 13.344], [-5.716, 3.886, 13.373], [-4.066, 2.032, 13.351], [-2.355, 6.688, 13.482], [-1.277, 3.657, 15.504], [-4.522, 0.859, 15.478], [-2.066, 7.899, 15.53], [-5.314, 5.065, 15.497], [-2.862, 5.531, 15.525], [-6.108, 2.728, 15.515], [-2.06, 1.319, 15.525], [-5.295, -1.478, 15.488], [-6.898, 0.406, 15.47], [-3.665, 3.194, 15.496], [-6.074, -3.798, 15.452], [-2.842, -1.012, 15.483], [-2.072, 4.569, 17.662], [-5.31, 1.769, 17.647], [-1.266, 0.366, 17.667], [-4.505, -2.436, 17.644], [-6.109, -0.522, 17.632], [-2.867, 2.287, 17.657], [-6.918, 3.69, 17.632], [-3.678, 6.494, 17.65], [-6.923, -2.884, 17.652], [-3.684, -0.077, 17.643], [-7.732, 1.323, 17.656], [-4.494, 4.132, 17.654], [-2.488, 6.72, 19.799], [-5.73, 3.912, 19.792], [-1.676, 2.514, 19.809], [-4.917, -0.289, 19.785], [-7.328, -0.778, 19.8], [-4.09, 2.029, 19.802], [-6.519, -4.985, 19.799], [-3.281, -2.18, 19.796], [-5.693, -2.67, 19.798], [-2.456, 0.142, 19.802], [-6.503, 1.542, 19.802], [-3.267, 4.34, 19.812], [-1.278, 3.658, 21.962], [-4.519, 0.852, 21.943], [-2.096, 7.872, 21.942], [-5.321, 5.053, 21.936], [-2.869, 5.53, 21.946], [-6.114, 2.73, 21.952], [-2.064, 1.327, 21.958], [-5.305, -1.478, 21.934], [-6.891, 0.393, 21.947], [-3.651, 3.188, 21.983], [-6.089, -3.809, 21.962], [-2.854, -1.004, 21.935]]}, "structure_relaxed_in_r2scan": {"lattice_angstrom": [[-1.619, 8.415, 0.0], [-6.478, -5.61, 0.0], [-1.664, -2.982, 39.568]], "species": ["Si", "Si", "V", "V", "V", "V", "Si", "Si", "Si", "Si", "Si", "Si", "V", "Si", "Si", "Si", "Si", "Si", "Si", "Si", "V", "V", "V", "Si", "Si", "O", "O", "O", "O", "Zn", "O", "O", "O", "Zn", "Zn", "Zn", "Zn", "Zn", "Zn", "O", "O", "O", "O", "O", "O", "O", "Zn", "Zn", "Zn", "Zn", "Zn", "Zn", "Zn", "O", "O", "O", "O", "O", "O", "O", "Zn", "Zn", "Zn", "Zn", "Zn", "Zn", "Zn", "O", "O", "O", "O", "O", "O", "O", "Zn", "Zn", "Zn", "Zn", "Zn", "Zn", "Zn", "O", "O", "O", "O", "O", "O", "O", "Zn", "Zn", "Zn", "Zn", "Zn", "Zn", "Zn", "O", "O", "O", "O", "O", "O", "O", "Zn", "Zn", "Zn", "Zn", "Zn", "Zn", "Zn", "O", "O", "O", "O", "O", "O", "O", "Zn", "Zn", "Zn", "Zn", "Zn", "Zn", "Zn", "Zn", "O", "Zn", "Zn", "O", "O", "O", "O", "O", "Zn", "Zn", "Zn", "Zn", "O", "O", "O", "O", "O", "O", "O", "O", "O", "Si", "Zn", "Si", "Si", "Si", "V", "V", "Si", "Si", "V", "Si", "Si", "Si", "Si", "V", "V", "Si", "V", "Si", "Si", "Si", "Si", "Si", "V", "V", "V", "V", "Si", "Si", "Si", "Si", "Si", "Si", "Si", "Si", "Si", "Si", "Si", "Si", "V", "V", "V", "V", "Si", "Si", "Si", "Si", "V", "V", "V", "V", "Si", "Si", "Si", "Si", "Si", "Si", "Si", "Si", "V", "V", "V", "V", "Si", "Si", "Si", "Si"], "cartesian_positions_angstrom": [[-0.36, 1.216, -15.566], [-2.854, 0.692, -15.538], [-6.043, 4.459, -15.559], [-2.003, 3.057, -15.513], [-2.806, 7.27, -15.491], [-5.264, 0.248, -15.456], [-3.582, 4.916, -15.509], [-3.64, -1.623, -15.471], [-4.446, 2.601, -15.447], [-6.04, -2.073, -15.451], [-6.844, 2.099, -15.44], [-1.174, 5.414, -15.341], [-1.579, 0.951, -13.558], [-4.868, 4.684, -13.508], [-5.677, -4.245, -13.408], [-4.077, 0.45, -13.306], [-2.417, -1.301, -13.354], [-0.805, 3.39, -13.331], [-3.147, 2.79, -13.352], [-1.573, 7.444, -13.306], [-4.826, -1.93, -13.121], [-2.545, 5.185, -13.069], [-5.572, 2.415, -13.059], [-6.436, 0.022, -12.732], [-1.594, 0.933, -11.236], [-5.12, 2.742, -10.964], [-4.781, -2.544, -10.958], [-3.081, 5.397, -10.948], [-6.51, 0.008, -10.914], [-4.878, 4.673, -10.428], [-2.899, 0.167, -10.403], [-0.284, 0.196, -10.389], [-1.623, 2.435, -10.376], [-4.717, -0.724, -10.249], [-1.535, 4.443, -10.219], [-6.712, 1.891, -10.194], [-3.209, 7.031, -9.911], [-3.627, 2.064, -9.909], [-6.1, -3.48, -9.89], [-4.861, 4.673, -8.364], [-4.836, -0.883, -8.27], [-6.527, 1.862, -8.237], [-1.588, 4.629, -8.25], [-1.625, -1.043, -8.026], [-3.327, 1.928, -8.023], [-6.378, -3.694, -8.009], [-6.474, -0.008, -7.56], [-3.23, 0.014, -7.513], [-0.021, -0.001, -7.503], [-1.609, 2.784, -7.506], [-3.23, 5.459, -7.493], [-4.73, -2.714, -7.492], [-4.987, 2.873, -7.486], [-4.828, -2.777, -5.543], [-6.478, -0.0, -5.589], [-3.238, 0.006, -5.542], [-4.894, 2.819, -5.538], [-0.007, -0.001, -5.534], [-1.616, 2.802, -5.536], [-3.233, 5.574, -5.543], [-6.459, -3.733, -4.914], [-1.599, 4.665, -4.896], [-4.859, -0.909, -4.895], [-6.498, 1.857, -4.896], [-1.626, -0.952, -4.912], [-3.251, 1.882, -4.912], [-4.859, 4.677, -4.878], [-6.478, -3.74, -2.929], [-1.619, 4.675, -2.929], [-4.858, -0.935, -2.929], [-6.478, 1.87, -2.929], [-1.619, -0.935, -2.929], [-3.239, 1.87, -2.929], [-4.858, 4.675, -2.929], [-4.858, -2.805, -2.296], [-6.478, 0.0, -2.296], [-3.239, 0.0, -2.296], [-4.858, 2.805, -2.296], [0.0, 0.0, -2.296], [-1.619, 2.805, -2.296], [-3.239, 5.61, -2.296], [-4.858, -2.805, -0.316], [-6.478, 0.0, -0.316], [-3.239, 0.0, -0.316], [-4.858, 2.805, -0.316], [0.0, 0.0, -0.316], [-1.619, 2.805, -0.316], [-3.239, 5.61, -0.316], [-6.478, -3.74, 0.316], [-1.619, 4.675, 0.316], [-4.858, -0.935, 0.316], [-6.478, 1.87, 0.316], [-1.619, -0.935, 0.316], [-3.239, 1.87, 0.316], [-4.858, 4.675, 0.316], [-6.478, -3.74, 2.296], [-1.619, 4.675, 2.296], [-4.858, -0.935, 2.296], [-6.478, 1.87, 2.296], [-1.619, -0.935, 2.296], [-3.239, 1.87, 2.296], [-4.858, 4.675, 2.296], [-4.858, -2.805, 2.929], [-6.478, 0.0, 2.929], [-3.239, 0.0, 2.929], [-4.858, 2.805, 2.929], [0.0, 0.0, 2.929], [-1.619, 2.805, 2.929], [-3.239, 5.61, 2.929], [-4.857, -2.834, 4.935], [-6.493, -0.059, 4.931], [-3.222, -0.036, 4.917], [-4.843, 2.763, 4.939], [-0.006, -0.032, 4.933], [-1.646, 2.733, 4.926], [-3.261, 5.59, 4.923], [-6.478, -3.768, 5.302], [-1.662, 4.613, 5.492], [-4.832, -0.951, 5.54], [-6.477, 1.826, 5.499], [-1.626, -0.965, 5.583], [-3.248, 1.798, 5.606], [-4.859, 4.635, 5.55], [-4.891, 2.717, 8.03], [-6.498, 1.781, 7.492], [-3.248, 5.528, 8.096], [-6.546, -0.149, 7.9], [-4.823, -0.966, 7.519], [-1.714, 4.46, 7.469], [-1.556, -1.003, 7.57], [-3.253, 1.74, 7.616], [-4.909, 4.604, 7.553], [-3.183, -0.131, 8.339], [-8.053, 2.658, 8.332], [-1.703, 2.675, 8.347], [-4.832, -2.782, 8.291], [-6.456, -3.797, 8.815], [-7.599, 1.944, 10.169], [-4.995, 1.28, 10.232], [-7.003, -0.549, 9.841], [-4.018, -2.036, 9.949], [-2.375, 0.075, 10.208], [-2.544, 3.091, 10.254], [-4.998, 3.882, 10.44], [-3.092, 5.605, 10.212], [-6.559, 0.813, 10.828], [-6.361, -4.004, 10.833], [-4.113, 2.58, 11.075], [-1.858, 4.552, 10.845], [-4.67, 5.471, 10.948], [-3.81, -0.527, 11.323], [-1.09, -0.667, 11.38], [-6.459, 1.809, 13.222], [-5.665, -2.481, 13.085], [-6.53, -4.816, 13.268], [-4.947, -0.101, 13.379], [-2.445, 0.413, 13.213], [-1.597, 2.688, 13.341], [-3.259, 4.494, 13.287], [-3.222, -2.015, 13.222], [-7.315, -0.545, 13.02], [-5.71, 4.05, 13.364], [-4.058, 2.197, 13.405], [-2.409, 6.836, 13.494], [-1.224, 3.839, 15.467], [-4.501, 1.018, 15.494], [-2.037, 8.063, 15.518], [-5.297, 5.233, 15.46], [-2.848, 5.687, 15.494], [-6.086, 2.886, 15.536], [-2.034, 1.483, 15.494], [-5.285, -1.325, 15.46], [-6.898, 0.555, 15.415], [-3.626, 3.366, 15.482], [-6.063, -3.633, 15.39], [-2.835, -0.843, 15.409], [-2.052, 4.731, 17.634], [-5.302, 1.93, 17.642], [-1.248, 0.53, 17.636], [-4.49, -2.271, 17.612], [-6.1, -0.371, 17.605], [-2.846, 2.435, 17.624], [-6.91, 3.851, 17.616], [-3.659, 6.647, 17.61], [-6.908, -2.728, 17.653], [-3.667, 0.076, 17.628], [-7.715, 1.482, 17.669], [-4.481, 4.287, 17.63], [-2.473, 6.863, 19.775], [-5.706, 4.059, 19.763], [-1.658, 2.666, 19.781], [-4.898, -0.147, 19.758], [-7.313, -0.631, 19.787], [-4.067, 2.177, 19.77], [-6.498, -4.836, 19.774], [-3.264, -2.031, 19.775], [-5.676, -2.52, 19.776], [-2.44, 0.294, 19.768], [-6.485, 1.688, 19.788], [-3.258, 4.49, 19.783], [-1.259, 3.794, 21.953], [-4.495, 1.003, 21.908], [-2.079, 8.021, 21.915], [-5.302, 5.195, 21.916], [-2.853, 5.676, 21.911], [-6.101, 2.876, 21.908], [-2.054, 1.478, 21.904], [-5.287, -1.329, 21.905], [-6.876, 0.541, 21.924], [-3.634, 3.336, 21.959], [-6.082, -3.657, 21.939], [-2.846, -0.846, 21.906]]}}, {"contact_face": "(0001)", "contact_strains_percent": [-5.4, -5.4], "area_angstrom2": 63.6, "formula": "O72Si58V28Zn63", "electron_barrier_eV": -0.65, "hole_barrier_eV": 3.15, "interface_energy_J_per_m2": -0.08, "rough_electron_barrier_at_the_opposite_face_eV": -0.25, "k_mesh": [4, 4, 1], "largest_force_eV_per_angstrom": 0.112, "relaxation_settled": true, "thickest_mixed_layer_angstrom": 1.5, "contact_atoms": 86, "contact_atoms_over_3.6_angstrom_from_the_semiconductors": 61, "structure_from_the_learned_potential": {"lattice_angstrom": [[-1.619, -8.415, 0.0], [6.478, -5.61, 0.0], [2.484, -0.268, 41.53]], "species": ["Si", "Si", "Si", "Si", "V", "V", "Si", "Si", "Si", "Si", "V", "V", "Si", "Si", "V", "V", "Si", "Si", "O", "O", "O", "O", "O", "O", "O", "Zn", "Zn", "Zn", "Zn", "Zn", "Zn", "Zn", "O", "O", "O", "O", "O", "O", "O", "Zn", "Zn", "Zn", "Zn", "Zn", "Zn", "Zn", "O", "O", "O", "O", "O", "O", "O", "Zn", "Zn", "Zn", "Zn", "Zn", "Zn", "Zn", "O", "O", "O", "O", "O", "O", "O", "Zn", "Zn", "Zn", "Zn", "Zn", "Zn", "Zn", "O", "O", "O", "O", "O", "O", "O", "Zn", "Zn", "Zn", "Zn", "Zn", "Zn", "Zn", "O", "O", "O", "O", "O", "O", "O", "Zn", "Zn", "Zn", "Zn", "Zn", "Zn", "Zn", "O", "O", "O", "O", "O", "O", "O", "Zn", "Zn", "Zn", "Zn", "Zn", "Zn", "Zn", "Zn", "O", "O", "O", "O", "O", "Zn", "O", "Zn", "O", "Zn", "Zn", "Zn", "Zn", "O", "O", "Zn", "O", "Zn", "O", "O", "O", "Zn", "Zn", "Zn", "Zn", "Zn", "O", "O", "O", "Si", "O", "O", "O", "O", "O", "O", "Si", "Si", "Si", "V", "O", "Si", "V", "Si", "Si", "V", "V", "Si", "V", "V", "Si", "Si", "Si", "Si", "Si", "Si", "Si", "Si", "Si", "Si", "Si", "Si", "Si", "Si", "V", "V", "V", "V", "Si", "Si", "Si", "Si", "Si", "Si", "Si", "Si", "V", "V", "V", "V", "Si", "Si", "Si", "Si", "Si", "Si", "Si", "Si", "V", "V", "V", "V", "Si", "Si", "Si", "Si", "Si", "Si", "Si", "Si", "V", "V", "V", "V"], "cartesian_positions_angstrom": [[2.076, -11.467, -14.696], [4.412, -5.328, -14.69], [2.783, -7.263, -14.577], [3.703, -9.529, -14.573], [2.031, -4.886, -14.543], [4.454, -11.908, -14.537], [-0.398, -4.421, -14.48], [1.137, -2.552, -14.519], [0.406, -6.761, -14.483], [-1.137, -8.624, -14.509], [5.248, -7.621, -14.501], [1.237, -9.175, -14.491], [2.403, -3.122, -12.635], [5.688, -5.226, -12.614], [3.114, -10.801, -12.585], [3.377, -6.009, -12.579], [2.092, -8.397, -12.376], [4.422, -8.389, -12.377], [1.676, -2.833, -11.039], [4.805, -13.954, -11.021], [1.539, -8.391, -10.739], [0.02, -5.614, -10.759], [4.964, -8.422, -10.73], [3.3, -11.164, -10.702], [3.193, -5.665, -10.7], [-0.108, -9.387, -10.259], [0.115, -3.825, -10.191], [4.958, -12.101, -10.128], [3.308, -3.771, -10.123], [4.896, -6.514, -10.093], [1.514, -6.494, -10.039], [3.248, -9.33, -9.991], [-0.022, -9.36, -8.299], [0.02, -3.72, -8.218], [3.243, -3.736, -8.195], [4.858, -12.167, -8.177], [4.874, -6.537, -8.173], [1.621, -6.556, -8.105], [3.238, -9.337, -8.094], [1.621, -2.792, -7.528], [-0.01, -5.584, -7.506], [-1.594, -8.415, -7.504], [3.241, -5.611, -7.493], [1.568, -8.432, -7.498], [4.899, -8.411, -7.493], [3.25, -11.242, -7.488], [3.239, -11.22, -5.544], [1.607, -8.421, -5.55], [-0.003, -5.601, -5.553], [4.864, -8.409, -5.547], [3.241, -5.605, -5.546], [1.622, -2.799, -5.577], [0.007, -0.001, -5.559], [3.234, -3.736, -4.888], [-0.004, -9.356, -4.881], [4.862, -12.154, -4.888], [3.238, -9.345, -4.893], [1.615, -6.546, -4.895], [0.006, -3.736, -4.888], [4.86, -6.54, -4.887], [3.239, -3.74, -2.929], [0.0, -9.35, -2.929], [4.858, -12.154, -2.929], [3.239, -9.35, -2.929], [1.619, -6.545, -2.929], [0.0, -3.74, -2.929], [4.858, -6.545, -2.929], [3.239, -11.219, -2.296], [1.619, -8.415, -2.296], [0.0, -5.61, -2.296], [4.858, -8.415, -2.296], [3.239, -5.61, -2.296], [1.619, -2.805, -2.296], [0.0, 0.0, -2.296], [3.239, -11.219, -0.316], [1.619, -8.415, -0.316], [0.0, -5.61, -0.316], [4.858, -8.415, -0.316], [3.239, -5.61, -0.316], [1.619, -2.805, -0.316], [0.0, 0.0, -0.316], [3.239, -3.74, 0.316], [0.0, -9.35, 0.316], [4.858, -12.154, 0.316], [3.239, -9.35, 0.316], [1.619, -6.545, 0.316], [0.0, -3.74, 0.316], [4.858, -6.545, 0.316], [3.239, -3.74, 2.296], [0.0, -9.35, 2.296], [4.858, -12.154, 2.296], [3.239, -9.35, 2.296], [1.619, -6.545, 2.296], [0.0, -3.74, 2.296], [4.858, -6.545, 2.296], [3.239, -11.219, 2.929], [1.619, -8.415, 2.929], [0.0, -5.61, 2.929], [4.858, -8.415, 2.929], [3.239, -5.61, 2.929], [1.619, -2.805, 2.929], [0.0, 0.0, 2.929], [3.241, -11.212, 4.942], [1.611, -8.407, 4.93], [0.002, -5.61, 4.924], [4.858, -8.408, 4.926], [3.242, -5.615, 4.929], [1.616, -2.815, 4.985], [-0.009, -0.002, 4.914], [3.263, -3.762, 5.493], [-0.013, -9.324, 5.484], [4.868, -12.166, 5.497], [3.236, -9.332, 5.5], [1.62, -6.537, 5.516], [-0.036, -3.76, 5.504], [4.862, -6.544, 5.521], [1.604, -2.822, 7.765], [4.887, -12.184, 7.494], [1.62, -6.53, 7.521], [4.879, -6.525, 7.519], [3.239, -9.302, 7.508], [-0.04, -3.759, 7.569], [3.297, -11.192, 7.984], [3.25, -3.766, 7.573], [1.587, -8.405, 8.064], [-0.038, -9.35, 7.527], [4.842, -8.365, 8.139], [3.253, -5.67, 8.137], [6.459, -5.596, 8.187], [-0.006, -5.647, 8.142], [3.299, -11.153, 9.962], [1.52, -8.414, 10.054], [3.373, -3.774, 10.39], [4.825, -8.293, 10.16], [-0.036, -9.29, 10.773], [3.261, -5.666, 10.164], [-0.02, -5.665, 10.147], [4.844, -13.993, 10.189], [3.192, -9.288, 10.525], [-0.218, -3.832, 10.674], [1.612, -6.565, 10.737], [4.875, -6.464, 11.016], [4.802, -12.132, 10.833], [1.605, -2.92, 10.829], [3.42, -3.316, 12.411], [2.705, -9.332, 12.514], [1.754, -3.063, 12.616], [4.401, -11.322, 12.63], [0.179, -3.762, 12.634], [1.821, -6.885, 12.687], [-0.074, -9.842, 12.84], [5.473, -5.402, 12.841], [4.332, -7.562, 13.082], [2.948, -10.828, 13.201], [2.792, -7.993, 13.542], [5.234, -6.516, 13.988], [4.955, -12.492, 14.099], [1.844, -3.72, 14.192], [0.235, -4.463, 14.205], [0.723, -6.766, 14.21], [-0.217, -8.958, 14.284], [2.922, -10.382, 15.514], [2.063, -7.992, 15.996], [-1.092, -5.139, 16.152], [3.704, -6.098, 16.125], [6.13, -6.544, 16.124], [2.835, -3.773, 16.2], [3.631, -12.601, 16.188], [4.459, -8.478, 16.224], [1.344, -5.636, 16.3], [0.536, -9.907, 16.274], [-0.374, -7.454, 16.289], [0.422, -3.234, 16.356], [0.023, -2.107, 18.418], [3.28, -4.963, 18.342], [-0.781, -6.326, 18.369], [2.488, -9.158, 18.308], [2.523, -2.591, 18.373], [5.738, -5.365, 18.329], [1.701, -6.833, 18.357], [4.92, -9.582, 18.35], [0.06, -8.668, 18.34], [3.295, -11.469, 18.345], [0.862, -4.47, 18.399], [4.101, -7.265, 18.352], [2.099, -4.719, 20.519], [5.316, -7.524, 20.535], [1.287, -8.926, 20.495], [4.513, -11.728, 20.503], [-1.169, -8.411, 20.502], [2.083, -11.214, 20.512], [-0.362, -4.199, 20.528], [2.885, -7.005, 20.516], [1.273, -2.358, 20.516], [4.514, -5.16, 20.507], [0.461, -6.562, 20.507], [3.699, -9.367, 20.52], [0.437, -3.285, 22.673], [3.674, -6.087, 22.667], [-0.373, -7.503, 22.641], [2.862, -10.295, 22.662], [0.489, -9.839, 22.658], [3.725, -12.636, 22.646], [1.297, -5.636, 22.668], [4.534, -8.439, 22.678], [2.889, -3.758, 22.662], [6.129, -6.563, 22.666], [2.08, -7.966, 22.661], [5.318, -10.77, 22.666], [0.044, -2.137, 24.837], [3.269, -4.937, 24.834], [-0.733, -6.357, 24.768], [2.487, -9.155, 24.821], [2.488, -2.564, 24.818], [5.71, -5.365, 24.772], [1.707, -6.784, 24.835], [4.931, -9.586, 24.842], [0.068, -8.666, 24.814], [3.287, -11.469, 24.814], [0.87, -4.458, 24.818], [4.103, -7.264, 24.819]]}, "structure_relaxed_in_r2scan": {"lattice_angstrom": [[-1.619, -8.415, 0.0], [6.478, -5.61, 0.0], [2.501, -0.281, 41.586]], "species": ["Si", "Si", "Si", "Si", "V", "V", "Si", "Si", "Si", "Si", "V", "V", "Si", "Si", "V", "V", "Si", "Si", "O", "O", "O", "O", "O", "O", "O", "Zn", "Zn", "Zn", "Zn", "Zn", "Zn", "Zn", "O", "O", "O", "O", "O", "O", "O", "Zn", "Zn", "Zn", "Zn", "Zn", "Zn", "Zn", "O", "O", "O", "O", "O", "O", "O", "Zn", "Zn", "Zn", "Zn", "Zn", "Zn", "Zn", "O", "O", "O", "O", "O", "O", "O", "Zn", "Zn", "Zn", "Zn", "Zn", "Zn", "Zn", "O", "O", "O", "O", "O", "O", "O", "Zn", "Zn", "Zn", "Zn", "Zn", "Zn", "Zn", "O", "O", "O", "O", "O", "O", "O", "Zn", "Zn", "Zn", "Zn", "Zn", "Zn", "Zn", "O", "O", "O", "O", "O", "O", "O", "Zn", "Zn", "Zn", "Zn", "Zn", "Zn", "Zn", "Zn", "O", "O", "O", "O", "O", "Zn", "O", "Zn", "O", "Zn", "Zn", "Zn", "Zn", "O", "O", "Zn", "O", "Zn", "O", "O", "O", "Zn", "Zn", "Zn", "Zn", "Zn", "O", "O", "O", "Si", "O", "O", "O", "O", "O", "O", "Si", "Si", "Si", "V", "O", "Si", "V", "Si", "Si", "V", "V", "Si", "V", "V", "Si", "Si", "Si", "Si", "Si", "Si", "Si", "Si", "Si", "Si", "Si", "Si", "Si", "Si", "V", "V", "V", "V", "Si", "Si", "Si", "Si", "Si", "Si", "Si", "Si", "V", "V", "V", "V", "Si", "Si", "Si", "Si", "Si", "Si", "Si", "Si", "V", "V", "V", "V", "Si", "Si", "Si", "Si", "Si", "Si", "Si", "Si", "V", "V", "V", "V"], "cartesian_positions_angstrom": [[2.038, -11.489, -14.702], [4.434, -5.328, -14.698], [2.773, -7.276, -14.601], [3.698, -9.538, -14.595], [2.048, -4.909, -14.561], [4.424, -11.903, -14.548], [-0.406, -4.442, -14.444], [1.149, -2.582, -14.572], [0.404, -6.763, -14.433], [-1.162, -8.616, -14.553], [5.244, -7.623, -14.477], [1.226, -9.196, -14.46], [2.367, -3.089, -12.633], [5.709, -5.282, -12.609], [3.092, -10.797, -12.628], [3.38, -6.022, -12.632], [2.072, -8.334, -12.397], [4.41, -8.454, -12.4], [1.671, -2.832, -11.016], [4.813, -13.969, -11.001], [1.591, -8.398, -10.732], [0.028, -5.611, -10.73], [4.906, -8.428, -10.734], [3.288, -11.169, -10.686], [3.204, -5.651, -10.688], [-0.082, -9.375, -10.278], [0.095, -3.81, -10.204], [4.946, -12.095, -10.16], [3.313, -3.771, -10.124], [4.877, -6.511, -10.094], [1.546, -6.481, -10.047], [3.247, -9.36, -9.966], [-0.013, -9.357, -8.305], [0.015, -3.714, -8.218], [3.24, -3.736, -8.183], [4.856, -12.165, -8.181], [4.876, -6.536, -8.168], [1.623, -6.555, -8.097], [3.241, -9.339, -8.066], [1.62, -2.786, -7.537], [-0.012, -5.583, -7.528], [-1.587, -8.412, -7.521], [3.243, -5.608, -7.496], [1.569, -8.428, -7.498], [4.901, -8.405, -7.491], [3.251, -11.248, -7.488], [3.242, -11.222, -5.531], [1.609, -8.419, -5.538], [-0.001, -5.599, -5.556], [4.868, -8.407, -5.534], [3.244, -5.605, -5.536], [1.623, -2.798, -5.572], [0.011, 0.0, -5.56], [3.235, -3.734, -4.898], [-0.003, -9.355, -4.892], [4.868, -12.154, -4.9], [3.241, -9.344, -4.905], [1.616, -6.542, -4.907], [0.011, -3.737, -4.899], [4.866, -6.535, -4.898], [3.239, -3.74, -2.929], [0.0, -9.35, -2.929], [4.858, -12.154, -2.929], [3.239, -9.35, -2.929], [1.619, -6.545, -2.929], [0.0, -3.74, -2.929], [4.858, -6.545, -2.929], [3.239, -11.219, -2.296], [1.619, -8.415, -2.296], [0.0, -5.61, -2.296], [4.858, -8.415, -2.296], [3.239, -5.61, -2.296], [1.619, -2.805, -2.296], [0.0, 0.0, -2.296], [3.239, -11.219, -0.316], [1.619, -8.415, -0.316], [0.0, -5.61, -0.316], [4.858, -8.415, -0.316], [3.239, -5.61, -0.316], [1.619, -2.805, -0.316], [0.0, 0.0, -0.316], [3.239, -3.74, 0.316], [0.0, -9.35, 0.316], [4.858, -12.154, 0.316], [3.239, -9.35, 0.316], [1.619, -6.545, 0.316], [0.0, -3.74, 0.316], [4.858, -6.545, 0.316], [3.239, -3.74, 2.296], [0.0, -9.35, 2.296], [4.858, -12.154, 2.296], [3.239, -9.35, 2.296], [1.619, -6.545, 2.296], [0.0, -3.74, 2.296], [4.858, -6.545, 2.296], [3.239, -11.219, 2.929], [1.619, -8.415, 2.929], [0.0, -5.61, 2.929], [4.858, -8.415, 2.929], [3.239, -5.61, 2.929], [1.619, -2.805, 2.929], [0.0, 0.0, 2.929], [3.24, -11.206, 4.93], [1.606, -8.397, 4.918], [-0.002, -5.604, 4.912], [4.855, -8.399, 4.912], [3.239, -5.608, 4.913], [1.611, -2.808, 4.962], [-0.011, 0.008, 4.9], [3.257, -3.754, 5.504], [-0.018, -9.319, 5.493], [4.867, -12.16, 5.514], [3.233, -9.321, 5.506], [1.618, -6.525, 5.529], [-0.04, -3.752, 5.516], [4.86, -6.532, 5.527], [1.594, -2.813, 7.783], [4.878, -12.178, 7.5], [1.612, -6.513, 7.523], [4.866, -6.506, 7.509], [3.229, -9.284, 7.503], [-0.052, -3.747, 7.564], [3.283, -11.177, 7.983], [3.237, -3.754, 7.562], [1.568, -8.395, 8.064], [-0.056, -9.344, 7.522], [4.837, -8.341, 8.15], [3.247, -5.654, 8.164], [6.443, -5.593, 8.217], [-0.016, -5.632, 8.16], [3.27, -11.121, 9.956], [1.49, -8.394, 10.048], [3.349, -3.733, 10.431], [4.812, -8.253, 10.159], [-0.044, -9.253, 10.83], [3.26, -5.629, 10.183], [-0.037, -5.635, 10.164], [4.824, -13.991, 10.218], [3.179, -9.247, 10.504], [-0.254, -3.805, 10.709], [1.602, -6.535, 10.736], [4.851, -6.437, 11.084], [4.776, -12.118, 10.807], [1.574, -2.895, 10.885], [3.396, -3.284, 12.448], [2.761, -9.295, 12.487], [1.717, -3.026, 12.661], [4.388, -11.323, 12.592], [0.086, -3.65, 12.667], [1.824, -6.876, 12.66], [-0.026, -9.791, 12.896], [5.557, -5.381, 12.906], [4.327, -7.462, 13.049], [2.95, -10.79, 13.189], [2.81, -7.959, 13.527], [5.276, -6.516, 14.037], [4.936, -12.401, 14.134], [1.776, -3.79, 14.183], [0.137, -4.456, 14.184], [0.784, -6.737, 14.24], [-0.207, -8.912, 14.351], [2.9, -10.458, 15.501], [2.078, -8.024, 15.967], [-1.084, -5.18, 16.164], [3.708, -6.146, 16.149], [6.155, -6.569, 16.14], [2.856, -3.806, 16.319], [3.602, -12.62, 16.224], [4.494, -8.506, 16.192], [1.346, -5.649, 16.366], [0.568, -9.938, 16.307], [-0.366, -7.486, 16.333], [0.436, -3.279, 16.399], [0.041, -2.13, 18.435], [3.29, -4.997, 18.401], [-0.764, -6.341, 18.407], [2.516, -9.191, 18.311], [2.525, -2.613, 18.442], [5.745, -5.398, 18.356], [1.701, -6.875, 18.404], [4.924, -9.615, 18.353], [0.074, -8.696, 18.384], [3.303, -11.501, 18.423], [0.882, -4.486, 18.46], [4.11, -7.301, 18.371], [2.099, -4.742, 20.562], [5.322, -7.535, 20.556], [1.305, -8.942, 20.516], [4.538, -11.742, 20.555], [-1.15, -8.434, 20.538], [2.102, -11.235, 20.558], [-0.353, -4.221, 20.56], [2.906, -7.031, 20.547], [1.281, -2.38, 20.569], [4.528, -5.176, 20.562], [0.477, -6.586, 20.574], [3.714, -9.386, 20.585], [0.455, -3.309, 22.714], [3.687, -6.108, 22.719], [-0.358, -7.52, 22.687], [2.875, -10.314, 22.711], [0.502, -9.857, 22.692], [3.736, -12.658, 22.691], [1.313, -5.659, 22.721], [4.548, -8.459, 22.72], [2.907, -3.78, 22.683], [6.142, -6.586, 22.695], [2.093, -7.984, 22.69], [5.333, -10.787, 22.702], [0.064, -2.156, 24.883], [3.276, -4.948, 24.889], [-0.72, -6.374, 24.827], [2.498, -9.172, 24.866], [2.494, -2.588, 24.854], [5.72, -5.391, 24.824], [1.72, -6.814, 24.897], [4.93, -9.612, 24.89], [0.082, -8.696, 24.829], [3.295, -11.483, 24.829], [0.886, -4.482, 24.861], [4.107, -7.281, 24.862]]}}], "notes_on_the_results": {"notes": ["in cell 2 one or more of the contact's atoms have at least four O neighbours, as in their oxide, which the mixed layer's thickness can miss; the barrier is that of this reacted interface", "in cells 1 and 2 the two interfaces together hold much more O than the semiconductor's formula gives, as the search could add and remove atoms; a real contact with less O to draw on could have another barrier", "at electron barriers under 0.37 eV the Fermi level is inside r²SCAN's own conduction band, whose electrons may hold the barrier up", "in 1 of its 2 cells the two crystals have mixed, so the interface isn't abrupt: the barrier there is that of the mixed layer found, and not of the contact's own crystal and face, and the interface energy includes the heat of that reaction, as far as this thin cell and short search let it go", "the search could add or remove atoms at the chemical potentials given, as if from a reservoir, and the interface energy includes what that gained; had the two crystals been their only source, with pure elements left over, the same cells would give 1.86 J/m², or less if those elements reacted in turn"]}, "run_times": ["structure search with the learned potential PET-MAD, 2 runs (212 to 221 atoms): 670 to 1,157 s each on 16 vCPUs (AMD EPYC, Intel Xeon).", "r²SCAN relaxation in our DFT code, 2 runs (212 to 221 atoms): 525 to 680 s each on 16 vCPUs (AMD EPYC).", "r²SCAN single point in our DFT code (212 atoms): 1,101 s on 16 vCPUs (AMD EPYC).", "r²SCAN single point in our DFT code (221 atoms): 342 s on 16 vCPUs (AMD EPYC)."]}